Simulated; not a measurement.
{"formula": "Sr4Cr3O10", "space_group": "I4/mmm", "property": "Raman spectrum", "method": {"name": "harmonic modes at Γ, from force constants by displacements in r²SCAN+U", "program": "The DFT code, with our own scripts for the modes and their symmetries", "known_error": "In our tests on 11 magnets with a gap, ten of them with a U, half of 62 measured Raman lines were met within 1.2%, and nine in ten within 3.8%."}, "notes": ["Only a few kinds of bond are examined in naming a mode's motion, so it may also stretch others.", "The magnetic order has less symmetry than the atoms, and the modes are averaged over its domains, so any splitting that it causes is left out.", "Scattering by magnons is left out.", "The remaining notes are on the crystal's structure and ground state.", "r²SCAN+U can choose the wrong magnetic order, or give one to a crystal that really has none."], "caution": "Some of these results are doubtful; see the notes after them.", "values": {"lines_allowed_by_symmetry": 14, "strongest_line_cm-1": null, "strongest_line_percent_of_area": null, "strongest_line_efficiency_1e-9_per_cm_per_sr": null, "total_efficiency_1e-9_per_cm_per_sr": null, "lines": [{"frequency_cm-1": 80, "symmetry": "Eg", "kinetic_energy_and_motion": "Sr 62%, Cr 23%, O 15%"}, {"frequency_cm-1": 124, "symmetry": "Eg", "kinetic_energy_and_motion": "Sr 99%"}, {"frequency_cm-1": 146, "symmetry": "A1g", "kinetic_energy_and_motion": "Sr 77%"}, {"frequency_cm-1": 184, "symmetry": "Eg", "kinetic_energy_and_motion": "Sr 38%, Cr 33%, O 29%"}, {"frequency_cm-1": 196, "symmetry": "A1g", "kinetic_energy_and_motion": "Sr 96%"}, {"frequency_cm-1": 223, "symmetry": "A1g", "kinetic_energy_and_motion": "Cr 52%, Sr 25%, O 23%"}, {"frequency_cm-1": 265, "symmetry": "Eg", "kinetic_energy_and_motion": "O 69%, Cr 31%; stretches Cr–O"}, {"frequency_cm-1": 318, "symmetry": "Eg", "kinetic_energy_and_motion": "O 89%"}, {"frequency_cm-1": 337, "symmetry": "B1g", "kinetic_energy_and_motion": "O 100%"}, {"frequency_cm-1": 342, "symmetry": "Eg", "kinetic_energy_and_motion": "O 97%"}, {"frequency_cm-1": 459, "symmetry": "A1g", "kinetic_energy_and_motion": "O 81%, Cr 18%"}, {"frequency_cm-1": 516, "symmetry": "Eg", "kinetic_energy_and_motion": "O 100%; stretches Cr–O"}, {"frequency_cm-1": 601, "symmetry": "A1g", "kinetic_energy_and_motion": "O 97%; stretches Cr–O"}, {"frequency_cm-1": 623, "symmetry": "A1g", "kinetic_energy_and_motion": "O 84%, Cr 16%; stretches Cr–O"}], "optical_modes_by_where_symmetry_allows_them": {"Raman": "6A1g + B1g + 7Eg", "infrared": "7A2u + 9Eu", "neither Raman nor infrared": "2B2u"}}, "structure": {"cell": {"a": 3.858, "c": 27.245}, "sites": [["Sr", "4e", 0, 0, 0.2998], ["Sr", "4e", 0, 0, 0.4324], ["Cr", "2a", 0, 0, 0], ["Cr", "4e", 0, 0, 0.1383], ["O", "4c", 0, 0.5, 0], ["O", "4e", 0, 0, 0.0685], ["O", "4e", 0, 0, 0.2074], ["O", "8g", 0, 0.5, 0.1374]], "relaxed_in": "r²SCAN+U (U = 1 eV on Cr)", "starting_structure": "a calculated one from the Open Quantum Materials Database"}, "ground_state": {"method": "r²SCAN+U", "program": "dft", "energy_above_hull_meV_per_atom": 20, "magnetic_order": "antiferromagnetic"}, "notes_on_the_results": {"notes": ["The lines' areas aren't calculated. The DFT code gives a magnet's only in a GGA, and in PBEsol without a U this one has no gap, or almost none.", "Its harmonic spectrum, by frozen waves, isn't settled, since shifts of the atoms by about 0.003 Å changed the energy or the moments by more than harmonic forces allow. So its stability isn't known, and the same may have spoilt the numbers here.", "The remaining notes are on the crystal's structure and ground state.", "In our tests on oxides of tetravalent or pentavalent Cr, so narrow a gap in r²SCAN with a U was typically a quarter of HSE06's. So it may be several times too narrow, though the only one that we could set against measurement was too wide."]}, "run_times": {"this_property": ["r²SCAN+U finite-difference Γ-point phonons with their ground state (34 atoms, 100 k-points, spin-polarised): 1.7 h on 16 vCPUs (AMD EPYC).", "PBEsol single point (34 atoms, 36 k-points, spin-polarised): 27 s on 4 vCPUs (AMD EPYC).", "Together these used 27 vCPU-hours."]}}